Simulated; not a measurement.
{"formula": "GaCl", "space_group": "C2/m", "property": "one free layer's structure and bands, and the energy to peel it off the crystal", "method": {"name": "r²SCAN+rVV10, with HSE06 for the gap that is marked so", "program": "dft", "known_error": "In our tests its exfoliation energies lay within the wide scatter of measurements for three crystals and 35% under the one measurement for a fourth, the gaps of 11 monolayers were on average a fifth narrower than tunnelling spectra give on a substrate (which itself narrows them), and the ionisation energies of three dichalcogenides were within 0.15 eV of the usual values on a substrate, so that with the narrow gaps their affinities came out 0.4 to 0.6 eV too large, while wide-gap BN's ionisation energy was 1.5 eV too small. Those tests were all without HSE06."}, "notes": ["Energies are for each Å² that the layer has in the crystal.", "Here k is in the reciprocal vectors of the layer's cell.", "The layer's values leave out spin–orbit coupling.", "The shortest contact between the crystal's layers is Cl–Cl.", "The layer was relaxed with about 14 Å of vacuum between its images, keeping its symmetry, and wasn't tested for distortions or unstable vibrations. Its cell is converged to about 0.3% by its stress, with any steps made between relaxations in fixed cells.", "The space group and the ground state are the bulk crystal's, as are the sizes of the errors in the later notes, though their warnings about the method hold for the layer too."], "caution": "Some of these results are doubtful; see the notes after them.", "structure": {"free_layer": {"layer_group_in_its_standard_setting": "cmmm", "cell": {"a": 4.606, "b": 4.796, "gamma": 118.7}, "columns": ["element", "x", "y", "height_Å"], "atoms": [["Ga", 0.2003, 0.4006, 0.0], ["Ga", 0.7997, 0.5994, 0.0], ["Cl", 0.0, 0.0, -1.711], ["Cl", 0.0, 0.0, 1.711]], "relaxed_in": "r²SCAN+rVV10"}, "bulk_crystal": {"cell": {"a": 8.756, "b": 4.603, "c": 5.897, "beta": 116.55}, "sites": [["Ga", "4i", 0.1994, 0, -0.0017], ["Cl", "4i", 0.0945, 0, 0.3126]], "relaxed_in": "r²SCAN+rVV10", "starting_structure": "a calculated one from the Alexandria database"}}, "values": {"exfoliation_energy_meV_per_Å2": 10.8, "exfoliation_energy_meV_per_atom": 55, "layer_band_gap_eV": 0.99, "layer_gap_is_direct": true, "layer_valence_top_at": "k = (0, 0.5)", "layer_conduction_bottom_at": "k = (0, 0.5)", "layer_band_gap_hse06_eV": 1.49, "layer_ionisation_energy_eV": 4.88, "layer_electron_affinity_eV": 3.89, "layer_magnetic_order": "none", "layer_thickness_between_outermost_nuclei_Å": 3.42, "layer_strain_when_freed_percent": {"least": -3.9, "greatest": 0.1}, "layer_spacing_in_the_crystal_Å": 5.28, "shortest_contact_between_layers_Å": 3.3}, "ground_state": {"method": "r²SCAN+rVV10", "program": "dft", "energy_above_hull_meV_per_atom": 44, "magnetic_order": "none"}, "notes_on_the_results": {"notes": ["Where the edges lie is less sure than the gap, since other valleys may come close.", "In HSE06, by the DFT code, at the same positions and without spin–orbit coupling, the layer's gap is 1.49 eV, direct or nearly so. The crystal's gap in HSE06 is 1.26 eV.", "The remaining notes are on the crystal's structure and ground state.", "Learned potentials relaxed some other structures of this formula and put them higher, and DFT didn't calculate them, so one may still be lower.", "At its size, the gap in r²SCAN+rVV10 is typically 20 to 40% too narrow, by our tests, and can be under half the real one."]}, "run_times": {"this_property": ["r²SCAN+rVV10 single point, 5 runs (4 atoms): from 6 s to 20 s (both of those: 7×7×7 k-mesh) on 4 vCPUs (Intel Xeon), summing to 55 s.", "r²SCAN+rVV10 relaxation in a fixed cell, 6 runs (4 atoms, 49 k-points, cell with vacuum): from 9 s to 22 s (both of those: 5 steps) on 4 vCPUs (Intel Xeon), summing to 96 s.", "r²SCAN+rVV10 single point with band energies, 2 runs (4 atoms, 25 k-points, cell with vacuum): 15 s (bands at 8 k-points) and 29 s (bands at 47 k-points) on 4 vCPUs (Intel Xeon).", "HSE06 single point with band energies, 2 runs (4 atoms, bands at 2 k-points): 13 s (60 k-points) and 24 s (144 k-points) on 16 vCPUs (Intel Xeon).", "Together these used 23 vCPU-minutes."]}}